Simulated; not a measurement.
{"formula": "Cs2NaUOF5", "space_group": "I4mm", "property": "effective masses", "method": {"name": "r²SCAN+U without spin–orbit coupling or phonons, as the bare bands' conductivity masses, averaged over each edge's carriers at 300 K", "program": "The DFT code and BoltzTraP2 26.3.1"}, "notes": ["A carrier's mass is the harmonic mean over directions.", "The distance to the next band is the least at one k-point, among the states within 0.1 eV of the edge.", "The masses are averaged over magnetic domains.", "A density-of-states mass is that of one band with both spins which would hold as many carriers.", "The moments are held in their order, which a real crystal may have lost at 300 K. Another order, even of nearly the same energy, can halve or double a heavy mass.", "Values are capped at 50 mₑ. A heavier mass is only rough, and the interpolation's noise can make it far too light.", "These masses can depend strongly on the U, and with the same U two codes differed by a quarter in one of our tests. Real carriers in such a crystal may hop as small polarons, which are left out.", "In reality an actinide's 5f bands are much changed by spin–orbit coupling and by correlation, which are left out, so the figures for any edge that is made of them are only a rough guide.", "Coordinates of k are in the reciprocal axes of the conventional cell.", "The remaining notes are on the crystal's structure and ground state.", "The ground state's moments on uranium are the spins alone, without the orbital moments that spin–orbit coupling brings. The real moments on uranium, and their order, may be quite different, or they may vanish.", "In our tests on UO₂, CeO₂ and CeF₃, the gap in r²SCAN+U was about 1 to 3 eV too narrow (against the measured gaps in Chen and Kaltsoyannis, J. Phys. Chem. C 126, 11426, 2022; Lukens et al., Chemical Science, 2023; and Itoh et al., Journal of Luminescence, 2009).", "With spin–orbit coupling a gap in r²SCAN+U is usually too narrow, so it needn't be nearer the real one than the gap without.", "r²SCAN+U can choose the wrong magnetic order, or give one to a crystal that really has none."], "caution": "Some of these results are doubtful; see the notes after them.", "values": {"electron_mass_mₑ": "over 50", "electron_masses_by_direction_mₑ": {"in the ab plane": "over 50", "along c": "over 50"}, "electron_density_of_states_mass_mₑ": 19, "effective_density_of_conduction_states_at_300_K_per_cm3": 2e+21, "conduction_bottom_at": "zone-boundary point k = (0.5, 0, 0.5)", "distance_to_the_next_conduction_band_of_its_spin_eV": 0.01, "distance_to_the_conduction_bottom_of_the_other_spin_eV": 0.63, "hole_mass_mₑ": "over 50", "hole_masses_by_direction_mₑ": {"in the ab plane": "over 50", "along c": "over 50"}, "hole_density_of_states_mass_mₑ": 23, "effective_density_of_valence_states_at_300_K_per_cm3": 2.8e+21, "valence_top_at": "zone-boundary point k = (0, 0, 1)", "distance_to_the_next_valence_band_of_its_spin_eV": 0.25, "distance_to_the_valence_top_of_the_other_spin_eV": 2.63}, "structure": {"cell": {"a": 6.534, "c": 9.05}, "sites": [["Cs", "4b", 0, 0.5, 0], ["Na", "2a", 0, 0, 0.2371], ["U", "2a", 0, 0, 0.7597], ["O", "2a", 0, 0, 0.9755], ["F", "2a", 0, 0, 0.5102], ["F", "8c", 0.2481, 0.2481, 0.7476]], "relaxed_in": "r²SCAN+U (U = 1 eV on uranium)", "starting_structure": "a calculated one from the Alexandria database"}, "ground_state": {"method": "r²SCAN+U", "program": "dft", "energy_above_hull_meV_per_atom": 43, "magnetic_order": "ferromagnetic", "kind_of_order_is_decided_in_this_method": false}, "notes_on_the_results": {"notes": ["Electrons, whose edge lies at the zone-boundary point k = (0.5, 0, 0.5): 110 mₑ in the ab plane and 160 along c, with a harmonic mean of 120. Their density-of-states mass, that of one band with both spins which would hold as many carriers as all their valleys do, is 18.8 mₑ. At the edge's own wavevector, the next band of its spin lies 0.09 eV higher. Among the states within 0.1 eV of the edge, that vertical distance falls to about 0.01 eV. The other spin's edge lies about 0.63 eV higher.", "Holes, whose edge lies at the zone-boundary point k = (0, 0, 1): 210 mₑ in the ab plane and 1300 along c, with a harmonic mean of 280. Their density-of-states mass, that of one band with both spins which would hold as many carriers as all their valleys do, is 23.3 mₑ. At the edge's own wavevector, the next band of its spin lies 0.28 eV lower. Among the states within 0.1 eV of the edge, that vertical distance falls to about 0.25 eV. The other spin's edge lies about 2.63 eV lower.", "The remaining notes are on the crystal's structure and ground state.", "The magnetic order is undecided, since the lowest states are too close to rank with confidence.", "An order of the f orbitals strains the crystal by up to 0.4% and shifts atoms by up to 0.03 Å, which is averaged out in the structure that is given."], "on_the_method": {"known_error": "We have no test on magnets or on bands as narrow as its electrons' and holes', whose masses depend strongly on the functional and the U, and whose real carriers often hop as small polarons."}}, "run_times": {"this_property": ["r²SCAN+U single point with band energies, 4 runs (10 atoms, 192 k-points, spin-polarised): from 36 s (bands at 86 k-points) to 1.8 min (bands at 320 k-points) on 16 vCPUs (Intel Xeon), summing to 4.5 min.", "BoltzTraP2, band interpolation and Boltzmann transport (10 atoms, 5 bands, 86 irreducible k-points): 5 s on 4 vCPUs (Intel Xeon).", "Together these used 73 vCPU-minutes."]}}